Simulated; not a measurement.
{"step": "SiH3Cl* → SiH2Cl* + H*", "covered_by": "Si*, 14 in the cell, or 13.4 a nm²", "face": "δ-Ni₂Si(100)", "about": "Part of a network of reactions for the thermal atomic layer deposition of Ni2Si on itself. The slab was cut from the crystal at rev-vdW-DF2's lattice (a = 5.016, b = 3.715, c = 7.040 Å), and is 6.9 Å thick, with its lowest 44% of atoms held and Ni outermost. In rev-vdW-DF2 it had the lowest surface energy, by only 1 to 3%, of 57 endings of 9 low-index faces that aren't polar, each in its smallest cell, at chemical potentials midway between those of the film's equilibria with its two neighbouring solids. In rev-vdW-DF2's tests of this slab with Cl, CO and an adatom, a finer k-mesh than the energies' moved an energy of adsorption by up to 0.007 eV (0.5%), a wider cell (where the site was the same) by 0.009 eV (0.7%), and more held layers by 0.07 eV (5.0%), where the percentages are of those energies' mean size. The film is taken to be this form of the crystal, though it may grow in another, or be amorphous.", "method": "Plane-wave PAW DFT in our DFT code. rev-vdW-DF2 made the structures and vibrations, from starts that learned potentials proposed, and r²SCAN+rVV10, optB88-vdW and RPBE are single points on those structures. optB88-vdW is close kin to rev-vdW-DF2, so their agreement shows little. RPBE has no dispersion, so it binds large fragments too weakly, to the slab and to each other. A star marks what is adsorbed. Energies are electronic, with no zero-point energy unless they say so. PET-MAD ran with D3 dispersion. The slab is Ni48Si24, with its lowest 32 atoms held, in a cell of 1.05 nm² by 25 Å, with a dipole correction. Its k-mesh is 2×2 shifted for structures and 3×3 for energies, which are extrapolated from a Gaussian smearing of 0.2 eV. Each energy had a search for lower electronic states. rev-vdW-DF2's also tested for a magnet, and the other methods have spin only where it found one. In a bond or a structure the slab's atoms are marked (s) and the layer's (l), and z is from the slab's highest atom under the layer alone. Atoms count as bonded within 1.22 times the sum of their covalent radii plus 0.1 Å, and hollows of different stacking aren't told apart. Wavenumbers are with the slab held still, so by the reduced mass the stretch of a bond to one of its atoms is too low, by up to about half where that atom is much the lighter. The layer is held still too, so the stretch of a heavy atom's bond to one of its light atoms can be several times too low. The layer serves as the surface. Its atoms stay near their places in the lowest arrangement found in which all touch the slab, and none of the slab's moves by over about 1.8 Å. Each energy is taken against that layer alone. Whatever the equation names is added to the whole layer. Whether such a layer would form, or last at a process's temperature, isn't tested here. Each reactant and product is at its lowest found, in a cell of its own with the whole layer. But SiH3Cl* was sought by landing the free molecule, so a lower form may lie behind a barrier. A path may pass through such a form, and the values still count from the given one.", "the_layer_alone_in_rev-vdW-DF2": {"copies_by_their_bonds": {"Si to 2 Ni": 4, "Si to 3 Ni and 2 Si": 4, "Si to 2 Ni and 1 Si": 2, "Si to 3 Ni and 1 Si": 2, "Si to 1 Ni": 2}, "contacts_of_bonding_length_between_copies": {"Si–Si": 18}}, "search": "The learned potential PET-MAD began 18 scans and 40 guesses with the bonds half made, and refined the lowest. DFT tried 3 of its lowest paths, and a lower one may exist. Moves between sites are taken to be faster than the step.", "known_errors": ["Against 15 barriers of small molecules on Ru, Rh, Ir and NiAl, derived from measurements (three are those of functionals that match molecular beams, one of them RPBE), the mean absolute error was 0.41 eV (46% of the mean size) in rev-vdW-DF2, 0.50 (55%) in r²SCAN+rVV10, 0.35 (39%) in optB88-vdW and 0.16 (18%) in RPBE. On average rev-vdW-DF2 put the 7 from the gas 0.56 eV (77%) too low, the 5 splittings on the surface 0.29 eV (31%) too low and the 3 recombinations 0.28 eV (22%) too high. In rev-vdW-DF2, 29 differences between them of over 0.2 eV (0.87 on average) were 58% off, and 86% had the right sign. So rev-vdW-DF2 missed our pass mark (0.2 eV and 25%, with differences under 50% off and 85% right in sign). RPBE met it. Trends between faces are barely tested. No measured case had a halogen, a precursor or a large ligand, or was on Mo or a silicide.", "That check is of clean faces. Among spectators only two values were checked, water's binding among O on Ru and CO's barrier to burning among O on Rh (with 0.44 of a layer, against the measured 0.5), and the mean absolute error was 0.18 eV (20% of the mean size) in rev-vdW-DF2, 0.33 (37%) in r²SCAN+rVV10, 0.18 (21%) in optB88-vdW and 0.27 (30%) in RPBE. These are too few for a pass.", "A lower arrangement may exist. A fragment that is no step's reactant has seldom had such a start.", "Of 161 random states and tops on covered faces, a search twice as long from another seed found one lower by over 0.1 eV for 29 (18%), by 1.12 eV at most, and only a higher one for 25. It found one for 1 of the 2 that had none.", "In 14 random cases with no spin in the narrower cells, VASP's r²SCAN+rVV10 gave the saddles' heights over their two ends within 0.008 eV of this program's on average (1.0% of their mean size), and 0.04 eV at worst."], "outcome": "The top is a saddle that was converged on DFT's forces, with a negative curvature along its mode. DFT relaxations from its two sides gave the structures before and after it. Those could stop at 0.05 eV/Å, so either may be a shelf and no true minimum.", "top_above_the_reactants_eV": {"covered": {"rev-vdW-DF2": 0.55, "r²SCAN+rVV10": 0.44, "optB88-vdW": 0.67, "RPBE": 0.66, "range": "0.23 eV, 40% of their mean size (0.23 eV without RPBE)"}, "clean": {"rev-vdW-DF2": 0.04, "r²SCAN+rVV10": 0.04, "optB88-vdW": 0.05, "RPBE": 0.05}}, "top_above_the_free_molecule_eV": {"covered": {"rev-vdW-DF2": 0.17, "r²SCAN+rVV10": 0.05, "optB88-vdW": 0.21, "RPBE": 0.85, "range": "0.80 eV, 250% of their mean size (0.16 eV without RPBE)", "signs": "agree"}, "clean": {"rev-vdW-DF2": -1.8, "r²SCAN+rVV10": -2.08, "optB88-vdW": -1.65, "RPBE": -1.02}}, "top_above_the_products_eV": {"covered": {"rev-vdW-DF2": 1.87, "r²SCAN+rVV10": 2.28, "optB88-vdW": 1.87, "RPBE": 1.97, "range": "0.41 eV, 21% of their mean size (0.41 eV without RPBE)"}, "clean": {"rev-vdW-DF2": 0.41, "r²SCAN+rVV10": 0.53, "optB88-vdW": 0.29, "RPBE": 0.41}}, "reaction_energy_eV": {"covered": {"rev-vdW-DF2": -1.32, "r²SCAN+rVV10": -1.84, "optB88-vdW": -1.2, "RPBE": -1.31, "range": "0.64 eV, 45% of their mean size (0.64 eV without RPBE)", "signs": "agree"}, "clean": {"rev-vdW-DF2": -0.38, "r²SCAN+rVV10": -0.49, "optB88-vdW": -0.24, "RPBE": -0.37}}, "rise_of_the_top_from_the_clean_face_eV": {"rev-vdW-DF2": 1.97, "r²SCAN+rVV10": 2.12, "optB88-vdW": 1.86, "RPBE": 1.86, "range": "0.26 eV, 13% of their mean size (0.26 eV without RPBE)", "signs": "agree"}, "rates": {"about": "By transition-state theory, at kT/h over the highest in free energy of the top and the two sides, with no tunnelling, diffusion or count of equivalent paths. Where two fragments meet, a constant is per site, and is to be multiplied by both coverages. The adsorbate's atoms vibrate harmonically on a rigid slab, with imaginary modes and those under 50 cm⁻¹ raised to that, which understates the entropy of what is loosely bound. They leave out the layer's own vibrations and the entropy of its arrangements.", "°C": [200, 300, 400], "forward": {"rev-vdW-DF2_zero_point_change_to_the_top_eV": -0.08, "rev-vdW-DF2_prefactor_over_the_top_at_300_°C_per_s": "3.4e+11", "log10_rate_constant_per_s": {"rev-vdW-DF2": [6.5, 7.4, 8.0], "r²SCAN+rVV10": [7.7, 8.4, 8.9], "optB88-vdW": [5.2, 6.3, 7.1], "RPBE": [5.4, 6.5, 7.2], "range": [2.5, 2.1, 1.8], "range_without_RPBE": [2.5, 2.1, 1.8]}}, "backward": {"rev-vdW-DF2_zero_point_change_to_the_top_eV": -0.07, "rev-vdW-DF2_prefactor_over_the_top_at_300_°C_per_s": "7.9e+12", "log10_rate_constant_per_s": {"rev-vdW-DF2": [-6.3, -2.9, -0.5], "r²SCAN+rVV10": [-10.7, -6.5, -3.6], "optB88-vdW": [-6.3, -2.9, -0.5], "RPBE": [-7.4, -3.8, -1.3], "range": [4.4, 3.6, 3.1], "range_without_RPBE": [4.4, 3.6, 3.1]}}, "from_the_gas": {"about": "Of an ideal gas that is trapped at every collision, and then either leaves or takes this step, on 15 sites a nm².", "collisions_per_site_and_s_at_10_Pa": [9900.0, 9000.0, 8300.0], "log10_chance_per_collision": {"rev-vdW-DF2": [-4.8, -4.4, -4.1], "r²SCAN+rVV10": [-3.5, -3.3, -3.2], "optB88-vdW": [-5.2, -4.8, -4.4], "RPBE": [-12.0, -10.4, -9.2], "range": [8.5, 7.1, 6.0], "range_without_RPBE": [1.7, 1.5, 1.2]}}}, "in_rev-vdW-DF2": {"apart": {"SiH3Cl*": "no bond to the slab", "H*": "H to 1 Si", "SiH2Cl*": "Si to 1 Si"}, "along_the_path": {"before": {"eV_against_the_top_on_the_structures_mesh": -0.57, "parting_Si1–H4_Å": 1.49, "bonded": "no bond to the slab"}, "top": {"eV_against_the_top_on_the_structures_mesh": 0.0, "parting_Si1–H4_Å": 1.66, "bonded": "H to 1 Si"}, "after": {"eV_against_the_top_on_the_structures_mesh": -0.84, "parting_Si1–H4_Å": 2.78, "bonded": "Si to 2 Si; H to 1 Si"}}, "at_the_top": {"bonds_to_the_slab_Å": {"H4–Si(l)": [1.74]}, "own_bonds_Å": {"Si1–H2": 1.5, "Si1–H3": 1.49, "Si1–H4": 1.66, "Si1–Cl5": 2.09}, "bader_charge_e": -0.25, "bader_charges_e": {"Si1": 2.34, "H2": -0.63, "H3": -0.62, "H4": -0.59, "Cl5": -0.75}, "work_function_eV": {"the_layer_alone": 4.92, "with_it": 4.76}, "wavenumbers_cm-1": "206i 31 49 60 187 310 450 481 602 716 814 908 1296 2084 2143", "structure_Å": "Si1 0.00 0.00 3.54; H2 -0.16 1.49 3.49; H3 -0.83 -0.55 4.65; H4 -0.09 -1.33 2.55; Cl5 2.04 -0.25 3.94; Si(l) 0.30 -2.61 1.43"}}, "notes": ["SiH3Cl* is bound differently on the clean face (Si to 2 Ni; H to 1 Ni (×2); Cl to 1 Ni), so the two faces' values are of unlike states.", "SiH3Cl* is taken as it lands from the gas, with no full bond from its Si to the slab. A form with one may be much lower, and may be the one in which it lands on another face.", "The two faces' tops are bound in unlike ways, so their difference includes a change of path.", "In RPBE the reactant lies above the free molecule at this structure, so barriers and rates from that state mean little there."], "doubts": ["Some of these results are doubtful; see the notes after them."], "notes_on_the_results": {"doubts": ["On PET-MAD 8 of 40 starts of SiH3Cl* on the clean face broke up, so it may split as it lands. Its state is only the lowest that stayed whole.", "H* moves an atom of the slab or the layer by 0.86 Å, so it doesn't simply lie on the face as that was cut.", "SiH2Cl* moves an atom of the slab or the layer by 0.82 Å, so it doesn't simply lie on the face as that was cut.", "The top moves an atom of the slab or the layer by 0.77 Å, so it doesn't simply lie on the face as that was cut."]}, "run_times": ["a search for a fragment's layers with the learned potential PET-MAD (97 atoms): 3,870 s on 16 vCPUs (AMD EPYC).", "anneals by molecular dynamics, and relaxations with a learned potential, and not DFT (86 atoms): 100 s on one shared H100.", "relaxations with a learned potential, and not DFT (86 atoms): 1 s on one shared H100.", "rev-vdW-DF2 relaxation of a slab in our DFT code, 5 runs (86 atoms): 56 to 103 s each on 16 vCPUs (AMD EPYC, Intel Xeon).", "rev-vdW-DF2 single point on a slab in our DFT code, with a search for lower electronic states, 4 runs (86 to 91 atoms): 45 to 583 s each on 16 vCPUs (AMD EPYC, Intel Xeon).", "a search for a fragment's poses with the learned potential PET-MAD (91 atoms): 419 s on 16 vCPUs (Intel Xeon).", "a search for a step's saddles with the learned potential PET-MAD (91 atoms): 2,530 s on 16 vCPUs (Intel Xeon).", "rev-vdW-DF2 search for a saddle and its ends in our DFT code, with the learned potential PET-MAD choosing the steps (91 atoms): 2,178 s on 16 vCPUs (Intel Xeon).", "r²SCAN+rVV10 single point on a slab in our DFT code, with a search for lower electronic states, 2 runs (86 to 91 atoms): 115 to 231 s each on 16 vCPUs (AMD EPYC, Intel Xeon).", "optB88-vdW single point on a slab in our DFT code, with a search for lower electronic states, 2 runs (86 to 91 atoms): 66 to 80 s each on 16 vCPUs (Intel Xeon).", "RPBE single point on a slab in our DFT code, with a search for lower electronic states, 2 runs (86 to 91 atoms): 37 to 58 s each on 16 vCPUs (AMD EPYC).", "rev-vdW-DF2 force constants of an adsorbate by finite differences in our DFT code (91 atoms): 404 s on 16 vCPUs (AMD EPYC)."]}